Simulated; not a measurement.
{"formula": "Mg2GaPN4", "space_group": "Pmn2_1", "property": "point defect", "of": {"defect": "C on N's site", "site": ["N", "4b", 0.2226, 0.8126, 0.089]}, "method": {"name": "HSE06 supercell at one k-point, with the atoms held where r²SCAN left them after a search in PBEsol, and corrected for its size, with a higher spin's energy counted from its closed shell's by a second code", "program": "VASP 6.6.1, with our DFT code for the band gap and the permittivities, our DFT code for the energy of a higher spin against its closed shell, and pydefect 0.10.1 for the correction", "known_error": "Only two deep acceptors' levels were checked, which were 0.06 and 0.13 eV deeper than measured. None of those checks against measurement had a state whose energy was counted from its closed shell's by a second code, as one is here."}, "notes": ["The remaining notes are on the crystal's structure and ground state.", "The gap in r²SCAN is typically 20 to 30% too narrow, by our tests."], "caution": "Some of these results are doubtful; see the notes after them.", "structure": {"cell": {"a": 6.144, "b": 5.633, "c": 5.075}, "sites": [["Mg", "4b", 0.2479, 0.171, 0], ["Ga", "2a", 0, 0.3542, 0.4933], ["P", "2a", 0, 0.6644, 0.9904], ["N", "2a", 0, 0.3924, 0.1112], ["N", "2a", 0, 0.6553, 0.667], ["N", "4b", 0.2226, 0.8126, 0.089]], "relaxed_in": "r²SCAN", "starting_structure": "a calculated one from the Alexandria database"}, "values": {"host_band_gap_eV": 4.05, "stable_charges": null, "transition_levels": [{"charges": "+1/0", "above_valence_band_eV": null, "below_conduction_band_eV": null}, {"charges": "0/-1", "above_valence_band_eV": 1.71, "below_conduction_band_eV": 2.33}]}, "ground_state": {"method": "r²SCAN", "program": "our DFT code", "energy_above_hull_meV_per_atom": 34, "magnetic_order": "none"}, "notes_on_the_results": {"notes": ["Charges from +1 to −1 were calculated, in a supercell of 64 atoms whose images lie 9.8 Å apart. There, at one mean-value k-point, away from Γ, VASP relaxed ten defect structures with PBEsol, and then, with r²SCAN, the best at each charge that the defect held. A relaxation stops, often at its first step in the second functional, once it is predicted to gain under 4 meV more in the first or 8 meV in the second, and that gain is counted. One that runs out of steps may have up to 50 meV left. The size correction (after Kumagai and Oba) uses a static permittivity of 7.3 to 9.7 by axis. Of three sites it is on the one that is lowest at a charge of −1, by 0.35 and 0.61 eV in PBEsol. Its other charges were started only there, and on another site its levels may differ.", "VASP then ran HSE06 on three of the defect's structures and on the perfect cell, with the atoms held. Those are the states that were stable in r²SCAN or might become so, and the hybrid hasn't tested any other charge. The valence-band top is the perfect cell's highest level, moved by r²SCAN's step from its k-point to the true top, and the gap of 4.0 eV is HSE06's by our DFT code.", "The level (0/−1) lies 1.71 eV above the valence-band top and 2.33 eV below the conduction-band bottom.", "At a charge of −1, it has 1 P at 1.70 Å, 1 Ga at 1.97 Å and 2 Mg at 2.08 to 2.12 Å, where N had 1 P at 1.68 Å, 1 Ga at 2.01 Å and 2 Mg at 2.08 Å. At a charge of 0, with one unpaired electron and 60% of the atoms' spin on one C, it has 1 P at 1.75 Å, 1 Ga at 2.01 Å and 2 Mg at 2.14 to 2.22 Å, where N had 1 P at 1.68 Å, 1 Ga at 2.01 Å and 2 Mg at 2.08 Å. At a charge of +1, with two unpaired electrons and 53% of the atoms' spin on one C, it has 1 P at 1.77 Å, 1 Ga at 2.08 Å and 2 Mg at 2.25 to 2.30 Å, where N had 1 P at 1.68 Å, 1 Ga at 2.01 Å and 2 Mg at 2.08 Å.", "Where a closed shell's last filled and first empty orbitals lay close in energy and were at least partly localised, our DFT code relaxed it in r²SCAN both without spin and as a triplet. For the charge of +1, where they lay 0.18 eV apart, the triplet was then relaxed in VASP too, and there it lies 0.32 eV lower than the closed shell, and so takes its place. Our DFT code then ran HSE06 on both spins, each held at its own structure in r²SCAN. The higher spin's energy is VASP's for the closed shell plus our DFT code's difference, and its atoms' spins are our DFT code's, by Hirshfeld's partition. In HSE06 the triplet at +1 is 0.48 eV lower than the closed shell, and takes its place. No state with opposed spins and no net moment was sought.", "Each charge's spin was chosen at a k-point that splits degenerate levels, and in PBEsol unless another came close there or a triplet was run as above, so a higher one may be the true one. Only the nearest neighbours are listed, so longer bonds may be left out.", "HSE06 often makes so wide a gap too narrow, by a few tenths of an eV or, in the widest, by over 2 eV, so levels may lie further from one edge or both than is given, and one just inside the true gap may be missed.", "With two or more holes, this defect may have a lower structure than the search found, since the atoms around it can then bond or move in more ways than were tried. So the values that this is likeliest to change aren't given, and the others are for the structures that were found."]}, "run_times": {"this_property": ["Our DFT code, r²SCAN single point (16 atoms, 54 k-points): 19 s on 4 vCPUs (Intel Xeon Platinum 8375C).", "Our DFT code, HSE06 single point with band energies (16 atoms, 36 k-points, bands at 1 k-point): 40 s on 16 vCPUs (AMD EPYC).", "Our DFT code, r²SCAN single point with band energies (16 atoms, 108 k-points, bands at 4 k-points): 10 s on 4 vCPUs (Intel Xeon 6975P-C).", "Our DFT code, r²SCAN DFPT Γ-point phonons, permittivity and Born charges with their ground state (16 atoms, 54 k-points, further k-points of its own for the field's response): 47 s on 16 vCPUs (AMD EPYC).", "pydefect, finite-size charge corrections, 15 runs: 2 to 3 s each on 4 vCPUs (AMD EPYC), summing to 41 s.", "Our DFT code, r²SCAN relaxation of a supercell's atoms, to compare its spins, 2 runs (64 atoms, 1 k-point): 74 s (3 steps) and 3.8 min (spin-polarised, 4 steps) on 4 vCPUs (Intel Xeon).", "Our DFT code, HSE06 single point of a supercell, to compare its spins, 2 runs (64 atoms, 1 k-point): 3.2 min and 16 min (spin-polarised) on 4 vCPUs (Intel Xeon).", "Its runs, timed or not, include those on the perfect crystal, and the semilocal search for the defect's structures."]}}